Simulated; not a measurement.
{"material": "amorphous Al₂Hf₂O₇ on GaAs", "family": "amorphous insulators on silicon, germanium and other cubic channels", "design": {"channel": "GaAs", "host": "Hf", "guest": "Al", "share": 0.5, "nitrogen": 0}, "what": "one periodic stack of amorphous Al₂Hf₂O₇ and GaAs(001), with two interfaces", "formula": "Al26Ga48Hf26As40O103", "method": "A stack is periodic, with two abrupt interfaces on GaAs(001), and has no native oxide, interlayer, hydrogen or fixed charge. Both of the channel's faces end in Ga. The insulator has just enough extra anions to take the electrons of the faces' cut bonds. The insulator was melted and quenched between the faces by the learned potential PET-MAD, with every mass set to 25 u, under restraints that keep the channel whole, its back bonds free of anions, the anions apart and the film unpolarised. Then r²SCAN relaxed it for up to about eight steps at one k-point, with the channel's inner planes held, and lined up the two sides by the potentials at their atoms. The insulator's edges are medians over 6 cells of the glass alone, which PET-MAD quenched and r²SCAN relaxed. They are from PBE0 with 1/ε∞ of exact exchange, in one snapshot of PET-MAD's zero-point and 300 K vibrations. The channel's edges are HSE06's at r²SCAN's lattice, with the valence edge raised as spin–orbit coupling raises r²SCAN's. The code is our DFT code, but for the channel's lattice and spin–orbit shift and the glass's ε∞, which are VASP's.", "check_against_measurements": {"summary": "This method failed its check, against internal photoemission from one group on 12 channels and photoemission from seven groups on silicon. Between channels, a change in the insulator's conduction edge over the channel's valence edge was 0.68 eV off (root mean square), where 0.5 was allowed and predicting no change gives 0.70. A change of insulator was 0.69 eV off for electrons, against 0.64, and 0.87 for holes, against 0.92. Without silica, both were about twice as far off as predicting no change. Against internal photoemission, the conduction edges of insulators other than silica lay 0.5 eV too low on silicon, on average, and 0.5 eV too high on germanium. Barriers for holes were 0.7 eV too high on average, and Al₂O₃'s and HfO₂'s on silicon 0.9 to 2.3 eV too high. Nine of the alloy channels weren't compared, SiGe among them. The channel's gap, which the barrier for electrons subtracts, is unchecked, as are the density, the permittivity and the bonds.", "properties": {}}, "caveats": ["The potential feels no long-range field, and it sets where the ions near the interface end up, and so the interface's dipole. Melting eight pairs again in r²SCAN moved their mean barriers by up to 0.7 eV, and the standard errors leave that out.", "A stack has a gap if r²SCAN gives it over 0.3 eV at its one k-point. The others are averaged in, and the mean is unsound if they are the majority.", "By our own rule, a cell is partly crystallised if its cations' strongest Bragg peak is over half a perfect crystal's. Glassy ones have 0.15 to 0.4 of it, and some lie between.", "The hybrid's gaps of these glasses can miss those of real films by about 2 eV either way. Silica's is 9.9 eV against a measured 8.9 (Afanas'ev and Stesmans, 2000)."], "against_photoemission": "This very pair wasn't compared. In the check's Al₂O₃ on GaAs, the insulator's conduction edge over the channel's valence edge is 0.12 eV below one group's measured value, and the barrier for holes is 1.19 eV above what follows from that group's gap of the insulator. In the check's AlLaO₃ on GaAs, the insulator's conduction edge over the channel's valence edge is 0.48 eV above one group's measured value, and the barrier for holes is 0.13 eV below what follows from that group's gap of the insulator. This design may miss by another amount.", "this_stack": {"electron_barrier_ev": 2.275, "hole_barrier_ev": 3.136, "r2scan_gap_at_one_k_point_ev": 1.617}, "mean_of_all_stacks": {"electron_barrier_ev": 2.198, "hole_barrier_ev": 3.213, "percent_with_a_gap": 100.0}, "partly_crystallised": false, "strongest_bragg_peak_of_the_cations": 0.186, "mean_atom_of_the_channel_faces": {"bonds_to_insulator_anions": 2.125, "bonds_to_insulator_cations": 0.188, "bonds_along_the_face": 0.0, "share_with_under_four_bonds": 0.062}, "largest_force_left_ev_angstrom": 0.076, "quench_ps": 13.8, "structure_from_learned_potential": {"lattice_angstrom": [[11.336, 0.0, 0.0], [0.0, 11.336, 0.0], [0.0, 0.0, 31.886]], "sites_fractional": [["Ga", 0.9916, 0.0091, 0.4424], ["Ga", 0.2217, 0.2171, 0.4376], ["Ga", 0.0173, 0.5602, 0.4517], ["Ga", 0.2799, 0.7894, 0.4451], ["Ga", 0.4934, 0.0253, 0.4376], ["Ga", 0.7099, 0.232, 0.4489], ["Ga", 0.4818, 0.5226, 0.4545], ["Ga", 0.7804, 0.7959, 0.4488], ["As", 0.1158, 0.3878, 0.4074], ["As", 0.3675, 0.1325, 0.3915], ["As", 0.1257, 0.8823, 0.4011], ["As", 0.3809, 0.6401, 0.4013], ["As", 0.6075, 0.38, 0.4057], ["As", 0.8628, 0.1346, 0.4016], ["As", 0.6297, 0.8874, 0.4028], ["As", 0.8728, 0.641, 0.4027], ["Ga", 0.9981, 0.2568, 0.3583], ["Ga", 0.2453, 0.9971, 0.3532], ["Ga", 0.0037, 0.7529, 0.3562], ["Ga", 0.2511, 0.5028, 0.3589], ["Ga", 0.5049, 0.259, 0.3544], ["Ga", 0.7539, 0.0038, 0.3553], ["Ga", 0.5083, 0.7551, 0.3564], ["Ga", 0.7447, 0.499, 0.3597], ["As", 0.125, 0.125, 0.3111], ["As", 0.375, 0.375, 0.3111], ["As", 0.125, 0.625, 0.3111], ["As", 0.375, 0.875, 0.3111], ["As", 0.625, 0.125, 0.3111], ["As", 0.875, 0.375, 0.3111], ["As", 0.625, 0.625, 0.3111], ["As", 0.875, 0.875, 0.3111], ["Ga", 0.0, 0.0, 0.2667], ["Ga", 0.25, 0.25, 0.2667], ["Ga", 0.0, 0.5, 0.2667], ["Ga", 0.25, 0.75, 0.2667], ["Ga", 0.5, 0.0, 0.2667], ["Ga", 0.75, 0.25, 0.2667], ["Ga", 0.5, 0.5, 0.2667], ["Ga", 0.75, 0.75, 0.2667], ["As", 0.125, 0.375, 0.2222], ["As", 0.375, 0.125, 0.2222], ["As", 0.125, 0.875, 0.2222], ["As", 0.375, 0.625, 0.2222], ["As", 0.625, 0.375, 0.2222], ["As", 0.875, 0.125, 0.2222], ["As", 0.625, 0.875, 0.2222], ["As", 0.875, 0.625, 0.2222], ["Ga", 0.0, 0.25, 0.1778], ["Ga", 0.25, 0.0, 0.1778], ["Ga", 0.0, 0.75, 0.1778], ["Ga", 0.25, 0.5, 0.1778], ["Ga", 0.5, 0.25, 0.1778], ["Ga", 0.75, 0.0, 0.1778], ["Ga", 0.5, 0.75, 0.1778], ["Ga", 0.75, 0.5, 0.1778], ["As", 0.125, 0.125, 0.1333], ["As", 0.375, 0.375, 0.1333], ["As", 0.125, 0.625, 0.1333], ["As", 0.375, 0.875, 0.1333], ["As", 0.625, 0.125, 0.1333], ["As", 0.875, 0.375, 0.1333], ["As", 0.625, 0.625, 0.1333], ["As", 0.875, 0.875, 0.1333], ["Ga", 0.9992, 0.9992, 0.0885], ["Ga", 0.2548, 0.2472, 0.0901], ["Ga", 0.9972, 0.5, 0.086], ["Ga", 0.2572, 0.7456, 0.0909], ["Ga", 0.4939, 0.004, 0.0902], ["Ga", 0.7529, 0.2535, 0.0883], ["Ga", 0.5064, 0.4933, 0.0877], ["Ga", 0.7673, 0.7371, 0.0898], ["As", 0.1292, 0.3597, 0.0443], ["As", 0.3839, 0.1361, 0.0428], ["As", 0.1374, 0.8763, 0.0491], ["As", 0.3877, 0.6287, 0.0451], ["As", 0.6266, 0.3646, 0.0404], ["As", 0.878, 0.1321, 0.0407], ["As", 0.6352, 0.8772, 0.0533], ["As", 0.8677, 0.6127, 0.0388], ["Ga", 0.0306, 0.2189, 0.9934], ["Ga", 0.2409, 0.0225, 0.0051], ["Ga", 0.0253, 0.7311, 0.0109], ["Ga", 0.2478, 0.5044, 0.0078], ["Ga", 0.5166, 0.2377, 0.9859], ["Ga", 0.7056, 0.0371, 0.0114], ["Ga", 0.5348, 0.7493, 0.0064], ["Ga", 0.6683, 0.4855, 0.9786], ["O", 0.8872, 0.2423, 0.5824], ["O", 0.3309, 0.2498, 0.7244], ["Al", 0.1916, 0.1092, 0.5135], ["O", 0.991, 0.8877, 0.7752], ["O", 0.7645, 0.1681, 0.8134], ["Al", 0.3973, 0.4036, 0.9311], ["Hf", 0.0476, 0.5723, 0.7833], ["Al", 0.6186, 0.7149, 0.9232], ["O", 0.1576, 0.0776, 0.8906], ["O", 0.4884, 0.0553, 0.8945], ["O", 0.9696, 0.2285, 0.7724], ["Hf", 0.3201, 0.477, 0.64], ["Al", 0.1724, 0.062, 0.8342], ["Al", 0.5722, 0.9895, 0.7581], ["Al", 0.5619, 0.8109, 0.832], ["O", 0.3864, 0.9323, 0.4653], ["O", 0.262, 0.0747, 0.6698], ["Hf", 0.5215, 0.7065, 0.6], ["O", 0.762, 0.4749, 0.9317], ["O", 0.4476, 0.0463, 0.5383], ["Al", 0.4017, 0.3852, 0.7366], ["O", 0.487, 0.0383, 0.6343], ["Hf", 0.7281, 0.5408, 0.7912], ["O", 0.2117, 0.7967, 0.9056], ["O", 0.1808, 0.6722, 0.7945], ["O", 0.3755, 0.2517, 0.9485], ["Hf", 0.4138, 0.9766, 0.6851], ["Al", 0.221, 0.2207, 0.686], ["O", 0.7537, 0.7592, 0.5068], ["O", 0.1375, 0.6172, 0.9922], ["Al", 0.1431, 0.9833, 0.6539], ["O", 0.7228, 0.0029, 0.9015], ["O", 0.7811, 0.8125, 0.7425], ["O", 0.1319, 0.2067, 0.5503], ["Hf", 0.5937, 0.4797, 0.6817], ["O", 0.9758, 0.006, 0.5418], ["Hf", 0.9457, 0.8365, 0.7157], ["Hf", 0.0119, 0.5963, 0.5526], ["Hf", 0.151, 0.642, 0.9293], ["O", 0.5779, 0.6445, 0.6574], ["O", 0.967, 0.9201, 0.8914], ["Hf", 0.6279, 0.4352, 0.8785], ["O", 0.7065, 0.3851, 0.5667], ["Hf", 0.3275, 0.1261, 0.9071], ["O", 0.5629, 0.8842, 0.7155], ["O", 0.2103, 0.3234, 0.8837], ["Hf", 0.572, 0.9955, 0.5836], ["Hf", 0.0412, 0.3769, 0.8929], ["Al", 0.7993, 0.7767, 0.7947], ["O", 0.787, 0.7316, 0.913], ["Hf", 0.9452, 0.3319, 0.7203], ["O", 0.1405, 0.662, 0.4645], ["Al", 0.0063, 0.1386, 0.5734], ["O", 0.4293, 0.4093, 0.8772], ["Hf", 0.2756, 0.3751, 0.528], ["O", 0.7544, 0.931, 0.5703], ["O", 0.9125, 0.5545, 0.4999], ["O", 0.2856, 0.5, 0.9501], ["O", 0.8188, 0.4071, 0.7629], ["O", 0.1592, 0.7059, 0.5535], ["O", 0.2916, 0.9953, 0.9494], ["O", 0.4774, 0.8453, 0.5622], ["Al", 0.7586, 0.2457, 0.5487], ["O", 0.9515, 0.783, 0.5567], ["O", 0.5372, 0.185, 0.8014], ["O", 0.296, 0.2165, 0.4924], ["O", 0.0785, 0.4597, 0.7361], ["O", 0.115, 0.1036, 0.4648], ["O", 0.4721, 0.3232, 0.5384], ["O", 0.5985, 0.0895, 0.9723], ["Hf", 0.2792, 0.4376, 0.8436], ["Al", 0.5797, 0.9604, 0.9245], ["O", 0.6627, 0.7101, 0.8085], ["Hf", 0.8616, 0.4242, 0.6101], ["O", 0.0606, 0.0393, 0.6127], ["O", 0.7894, 0.2547, 0.4964], ["O", 0.0734, 0.2007, 0.704], ["Al", 0.8389, 0.5837, 0.9022], ["O", 0.8385, 0.8672, 0.8353], ["Al", 0.5137, 0.1793, 0.5212], ["O", 0.9993, 0.5599, 0.9073], ["O", 0.745, 0.0442, 0.646], ["O", 0.1973, 0.0947, 0.7788], ["O", 0.5407, 0.3946, 0.9543], ["O", 0.022, 0.3121, 0.9484], ["O", 0.8332, 0.5782, 0.5779], ["Hf", 0.3649, 0.1707, 0.7821], ["O", 0.1604, 0.8443, 0.6262], ["O", 0.423, 0.0327, 0.7475], ["O", 0.7346, 0.4349, 0.6529], ["O", 0.6262, 0.4116, 0.812], ["O", 0.3186, 0.1294, 0.8419], ["O", 0.6377, 0.2578, 0.885], ["O", 0.6241, 0.8404, 0.6277], ["Al", 0.7695, 0.9057, 0.6251], ["O", 0.8851, 0.9107, 0.4734], ["O", 0.8303, 0.8108, 0.6639], ["O", 0.1522, 0.903, 0.8352], ["O", 0.5576, 0.3562, 0.7308], ["Al", 0.7676, 0.0973, 0.6958], ["O", 0.3518, 0.5065, 0.4924], ["O", 0.0107, 0.672, 0.7175], ["O", 0.0866, 0.9424, 0.7022], ["O", 0.2263, 0.3425, 0.6551], ["Hf", 0.6811, 0.2673, 0.7649], ["O", 0.9292, 0.2845, 0.8646], ["Hf", 0.6301, 0.1162, 0.8534], ["O", 0.956, 0.4447, 0.6698], ["O", 0.5704, 0.1449, 0.47], ["O", 0.3271, 0.7541, 0.5011], ["Al", 0.5519, 0.4197, 0.5741], ["O", 0.4018, 0.4943, 0.6991], ["O", 0.5964, 0.8315, 0.8848], ["Al", 0.9135, 0.1975, 0.822], ["Al", 0.255, 0.7348, 0.6472], ["Al", 0.0612, 0.5484, 0.6884], ["Al", 0.9899, 0.9167, 0.8315], ["O", 0.35, 0.3706, 0.7897], ["Al", 0.8119, 0.8761, 0.89], ["Hf", 0.67, 0.7572, 0.6946], ["O", 0.5466, 0.8373, 0.9571], ["O", 0.335, 0.83, 0.679], ["Hf", 0.2559, 0.7566, 0.8417], ["O", 0.248, 0.5957, 0.8736], ["O", 0.7936, 0.2474, 0.7079], ["Hf", 0.7376, 0.5879, 0.5223], ["O", 0.6227, 0.5472, 0.4799], ["O", 0.5678, 0.5921, 0.8964], ["O", 0.4135, 0.7845, 0.8249], ["O", 0.6368, 0.1505, 0.5572], ["O", 0.1856, 0.6001, 0.6615], ["O", 0.628, 0.643, 0.9769], ["Hf", 0.1108, 0.9384, 0.9284], ["O", 0.2265, 0.9638, 0.5331], ["O", 0.1434, 0.4948, 0.5205], ["O", 0.6543, 0.102, 0.7349], ["O", 0.3118, 0.4449, 0.5799], ["O", 0.0425, 0.7852, 0.9557], ["O", 0.0958, 0.4592, 0.8291], ["O", 0.5808, 0.5784, 0.5632], ["O", 0.0252, 0.4764, 0.5947], ["O", 0.8875, 0.6451, 0.7946], ["O", 0.6686, 0.5976, 0.7288], ["Hf", 0.0365, 0.0697, 0.7498], ["Al", 0.8579, 0.888, 0.53], ["Hf", 0.0984, 0.8779, 0.5671], ["O", 0.6009, 0.9503, 0.8098], ["Al", 0.2352, 0.6275, 0.5081], ["O", 0.0081, 0.0719, 0.8234], ["O", 0.3614, 0.6616, 0.6168], ["O", 0.7799, 0.5253, 0.8549], ["Al", 0.3763, 0.9018, 0.5205], ["O", 0.0931, 0.068, 0.9786], ["O", 0.5, 0.428, 0.6272], ["O", 0.8848, 0.0232, 0.7195]]}, "structure_after_r2scan": {"lattice_angstrom": [[11.336, 0.0, 0.0], [0.0, 11.336, 0.0], [0.0, 0.0, 31.886]], "sites_fractional": [["Ga", 0.9881, 0.0017, 0.4409], ["Ga", 0.2184, 0.2072, 0.4367], ["Ga", 0.0186, 0.5479, 0.4496], ["Ga", 0.277, 0.7803, 0.4433], ["Ga", 0.4897, 0.0168, 0.4365], ["Ga", 0.7072, 0.2225, 0.4483], ["Ga", 0.4807, 0.5126, 0.4519], ["Ga", 0.7785, 0.7877, 0.4459], ["As", 0.1166, 0.3805, 0.4068], ["As", 0.3659, 0.1279, 0.3907], ["As", 0.1234, 0.8767, 0.4003], ["As", 0.3805, 0.6355, 0.3998], ["As", 0.6064, 0.3733, 0.4052], ["As", 0.8612, 0.1315, 0.401], ["As", 0.6281, 0.8828, 0.4017], ["As", 0.8728, 0.6342, 0.4014], ["Ga", 0.997, 0.2538, 0.3578], ["Ga", 0.2425, 0.9936, 0.3529], ["Ga", 0.0011, 0.7499, 0.3556], ["Ga", 0.2502, 0.5001, 0.3586], ["Ga", 0.5024, 0.2556, 0.354], ["Ga", 0.7518, 0.0015, 0.3549], ["Ga", 0.5066, 0.7533, 0.3556], ["Ga", 0.743, 0.4964, 0.3594], ["As", 0.125, 0.125, 0.3111], ["As", 0.375, 0.375, 0.3111], ["As", 0.125, 0.625, 0.3111], ["As", 0.375, 0.875, 0.3111], ["As", 0.625, 0.125, 0.3111], ["As", 0.875, 0.375, 0.3111], ["As", 0.625, 0.625, 0.3111], ["As", 0.875, 0.875, 0.3111], ["Ga", 0.0, 0.0, 0.2667], ["Ga", 0.25, 0.25, 0.2667], ["Ga", 0.0, 0.5, 0.2667], ["Ga", 0.25, 0.75, 0.2667], ["Ga", 0.5, 0.0, 0.2667], ["Ga", 0.75, 0.25, 0.2667], ["Ga", 0.5, 0.5, 0.2667], ["Ga", 0.75, 0.75, 0.2667], ["As", 0.125, 0.375, 0.2222], ["As", 0.375, 0.125, 0.2222], ["As", 0.125, 0.875, 0.2222], ["As", 0.375, 0.625, 0.2222], ["As", 0.625, 0.375, 0.2222], ["As", 0.875, 0.125, 0.2222], ["As", 0.625, 0.875, 0.2222], ["As", 0.875, 0.625, 0.2222], ["Ga", 0.0, 0.25, 0.1778], ["Ga", 0.25, 0.0, 0.1778], ["Ga", 0.0, 0.75, 0.1778], ["Ga", 0.25, 0.5, 0.1778], ["Ga", 0.5, 0.25, 0.1778], ["Ga", 0.75, 0.0, 0.1778], ["Ga", 0.5, 0.75, 0.1778], ["Ga", 0.75, 0.5, 0.1778], ["As", 0.125, 0.125, 0.1333], ["As", 0.375, 0.375, 0.1333], ["As", 0.125, 0.625, 0.1333], ["As", 0.375, 0.875, 0.1333], ["As", 0.625, 0.125, 0.1333], ["As", 0.875, 0.375, 0.1333], ["As", 0.625, 0.625, 0.1333], ["As", 0.875, 0.875, 0.1333], ["Ga", 0.999, 0.9984, 0.0887], ["Ga", 0.2533, 0.2476, 0.0893], ["Ga", 0.996, 0.4988, 0.0861], ["Ga", 0.2561, 0.7454, 0.0901], ["Ga", 0.4936, 0.0034, 0.0895], ["Ga", 0.7509, 0.2546, 0.0882], ["Ga", 0.505, 0.4945, 0.0873], ["Ga", 0.7654, 0.7369, 0.0895], ["As", 0.1225, 0.3547, 0.0434], ["As", 0.3744, 0.1276, 0.0412], ["As", 0.1295, 0.8698, 0.0479], ["As", 0.383, 0.6259, 0.0432], ["As", 0.6189, 0.3594, 0.0404], ["As", 0.8748, 0.1302, 0.0412], ["As", 0.63, 0.8716, 0.0513], ["As", 0.8599, 0.605, 0.0392], ["Ga", 0.024, 0.2116, 0.9918], ["Ga", 0.2293, 0.0123, 0.003], ["Ga", 0.0164, 0.7219, 0.0105], ["Ga", 0.2411, 0.4986, 0.0069], ["Ga", 0.5006, 0.2305, 0.9858], ["Ga", 0.7039, 0.0345, 0.0119], ["Ga", 0.5297, 0.7446, 0.0031], ["Ga", 0.6538, 0.474, 0.977], ["O", 0.884, 0.2242, 0.5815], ["O", 0.3208, 0.2323, 0.7225], ["Al", 0.1892, 0.0952, 0.5121], ["O", 0.9775, 0.8699, 0.7731], ["O", 0.7525, 0.153, 0.8121], ["Al", 0.3815, 0.3892, 0.9293], ["Hf", 0.0413, 0.5575, 0.7807], ["Al", 0.6156, 0.7032, 0.9208], ["O", 0.1454, 0.0583, 0.8877], ["O", 0.4785, 0.0397, 0.8942], ["O", 0.9552, 0.2092, 0.77], ["Hf", 0.3113, 0.4571, 0.6376], ["Al", 0.162, 0.0418, 0.8318], ["Al", 0.5618, 0.972, 0.7554], ["Al", 0.5578, 0.7936, 0.8299], ["O", 0.3831, 0.9212, 0.4632], ["O", 0.252, 0.0561, 0.6677], ["Hf", 0.5133, 0.6881, 0.5978], ["O", 0.7465, 0.4591, 0.9297], ["O", 0.4459, 0.0313, 0.5362], ["Al", 0.3921, 0.3675, 0.7347], ["O", 0.4767, 0.0151, 0.6324], ["Hf", 0.7193, 0.5232, 0.7888], ["O", 0.1949, 0.7843, 0.9035], ["O", 0.1777, 0.6523, 0.7929], ["O", 0.3624, 0.2363, 0.9454], ["Hf", 0.4026, 0.9569, 0.6833], ["Al", 0.211, 0.2019, 0.6844], ["O", 0.7498, 0.7511, 0.5036], ["O", 0.1304, 0.6108, 0.9916], ["Al", 0.1346, 0.9633, 0.6519], ["O", 0.7133, 0.998, 0.8999], ["O", 0.7729, 0.7937, 0.739], ["O", 0.1267, 0.1896, 0.5487], ["Hf", 0.5851, 0.4644, 0.6799], ["O", 0.973, 0.9913, 0.5386], ["Hf", 0.9379, 0.8177, 0.7132], ["Hf", 0.0085, 0.5801, 0.5501], ["Hf", 0.1378, 0.6296, 0.9284], ["O", 0.5624, 0.6293, 0.6563], ["O", 0.9501, 0.9035, 0.8891], ["Hf", 0.6149, 0.4247, 0.8765], ["O", 0.7029, 0.365, 0.567], ["Hf", 0.3146, 0.108, 0.9053], ["O", 0.5546, 0.8671, 0.7125], ["O", 0.2019, 0.3074, 0.88], ["Hf", 0.5679, 0.9786, 0.5826], ["Hf", 0.0329, 0.3621, 0.8898], ["Al", 0.7913, 0.759, 0.7913], ["O", 0.7833, 0.7124, 0.9133], ["Hf", 0.9346, 0.3129, 0.718], ["O", 0.1409, 0.6519, 0.4607], ["Al", 0.0024, 0.1217, 0.5716], ["O", 0.4171, 0.4007, 0.8757], ["Hf", 0.2748, 0.3636, 0.5242], ["O", 0.7509, 0.9158, 0.5677], ["O", 0.9093, 0.5444, 0.4966], ["O", 0.2714, 0.4871, 0.9486], ["O", 0.806, 0.387, 0.7601], ["O", 0.155, 0.6914, 0.5504], ["O", 0.2793, 0.9807, 0.948], ["O", 0.4728, 0.829, 0.5602], ["Al", 0.7554, 0.2275, 0.5484], ["O", 0.947, 0.7682, 0.5536], ["O", 0.5264, 0.1688, 0.7987], ["O", 0.2943, 0.2024, 0.491], ["O", 0.0684, 0.4409, 0.7343], ["O", 0.1129, 0.0945, 0.463], ["O", 0.4711, 0.3113, 0.536], ["O", 0.5936, 0.0834, 0.9724], ["Hf", 0.2692, 0.425, 0.8411], ["Al", 0.5777, 0.9699, 0.929], ["O", 0.6528, 0.6926, 0.8035], ["Hf", 0.856, 0.4091, 0.608], ["O", 0.0536, 0.0184, 0.6101], ["O", 0.7866, 0.2398, 0.4961], ["O", 0.0631, 0.1826, 0.7021], ["Al", 0.8294, 0.5663, 0.9012], ["O", 0.8256, 0.8499, 0.8322], ["Al", 0.5115, 0.1657, 0.5202], ["O", 0.9889, 0.5429, 0.9058], ["O", 0.732, 0.0234, 0.6431], ["O", 0.1861, 0.0772, 0.7764], ["O", 0.5229, 0.3833, 0.9545], ["O", 0.0174, 0.3005, 0.9459], ["O", 0.8291, 0.5619, 0.5745], ["Hf", 0.3538, 0.1527, 0.7803], ["O", 0.1527, 0.8249, 0.624], ["O", 0.413, 0.0161, 0.7451], ["O", 0.7281, 0.4305, 0.6504], ["O", 0.6128, 0.4002, 0.81], ["O", 0.3096, 0.1053, 0.8398], ["O", 0.6199, 0.2462, 0.8825], ["O", 0.6214, 0.8186, 0.6242], ["Al", 0.7655, 0.8864, 0.6222], ["O", 0.8814, 0.9016, 0.4706], ["O", 0.8259, 0.7915, 0.6607], ["O", 0.1392, 0.8835, 0.8318], ["O", 0.5479, 0.338, 0.7283], ["Al", 0.7574, 0.0788, 0.6928], ["O", 0.3501, 0.496, 0.4896], ["O", 0.0045, 0.6533, 0.7151], ["O", 0.0779, 0.9237, 0.7002], ["O", 0.2185, 0.3222, 0.6526], ["Hf", 0.6707, 0.2489, 0.7624], ["O", 0.9204, 0.2687, 0.8621], ["Hf", 0.6172, 0.1028, 0.8519], ["O", 0.9498, 0.4251, 0.6672], ["O", 0.5678, 0.1353, 0.4686], ["O", 0.3251, 0.7419, 0.4987], ["Al", 0.5508, 0.4051, 0.5726], ["O", 0.3918, 0.4754, 0.6967], ["O", 0.6189, 0.8134, 0.8794], ["Al", 0.9022, 0.1794, 0.8203], ["Al", 0.247, 0.7147, 0.6447], ["Al", 0.0538, 0.5283, 0.6866], ["Al", 0.9761, 0.8994, 0.8305], ["O", 0.3396, 0.3543, 0.7877], ["Al", 0.7846, 0.8569, 0.8862], ["Hf", 0.662, 0.7403, 0.6915], ["O", 0.5475, 0.831, 0.9525], ["O", 0.3262, 0.8096, 0.6766], ["Hf", 0.2462, 0.7412, 0.8411], ["O", 0.2326, 0.5812, 0.8726], ["O", 0.7838, 0.2297, 0.7036], ["Hf", 0.7362, 0.581, 0.5192], ["O", 0.6206, 0.5412, 0.4774], ["O", 0.557, 0.5828, 0.8939], ["O", 0.4074, 0.7677, 0.8286], ["O", 0.6322, 0.1345, 0.5565], ["O", 0.1772, 0.5803, 0.659], ["O", 0.6157, 0.6321, 0.9743], ["Hf", 0.0913, 0.9247, 0.927], ["O", 0.2232, 0.9489, 0.531], ["O", 0.1395, 0.4821, 0.5159], ["O", 0.6453, 0.0842, 0.7324], ["O", 0.3014, 0.4261, 0.5775], ["O", 0.0287, 0.7725, 0.9548], ["O", 0.0854, 0.4439, 0.8266], ["O", 0.5787, 0.5631, 0.5612], ["O", 0.0201, 0.4594, 0.5919], ["O", 0.8802, 0.6276, 0.7918], ["O", 0.661, 0.5802, 0.7258], ["Hf", 0.0242, 0.0505, 0.7483], ["Al", 0.8544, 0.8751, 0.5273], ["Hf", 0.0935, 0.863, 0.5647], ["O", 0.5886, 0.9339, 0.807], ["Al", 0.2321, 0.6162, 0.5052], ["O", 0.9965, 0.0537, 0.8209], ["O", 0.3524, 0.6432, 0.6134], ["O", 0.7699, 0.5106, 0.8531], ["Al", 0.3737, 0.8883, 0.5187], ["O", 0.0814, 0.0591, 0.9765], ["O", 0.4926, 0.4123, 0.6247], ["O", 0.8754, 0.0047, 0.7157]]}, "definitions": "The barrier for holes is the channel's valence edge less the insulator's, and that for electrons is the insulator's conduction edge less the channel's. By our own rule, the glass's valence edge passes over one filled level for every 20 anions, which in oxides usually puts it 0.2 to 0.7 eV under the highest, and with nitrogen can put it further. Its conduction edge passes over up to as many empty levels that are spread over fewer than ten atoms.", "run_times": ["r²SCAN and HSE06 on the channel's crystal in our DFT code (8 atoms): 46 s on 16 vCPUs (Intel Xeon).", "melt, quench and vibrations of the glass with PET-MAD, 6 runs (110 atoms): 1,183 to 3,055 s each on 4 vCPUs (AMD EPYC, Intel Xeon).", "r²SCAN relaxation of the glass in our DFT code, 6 runs (110 atoms): 103 to 421 s each on 16 vCPUs (AMD EPYC, Intel Xeon).", "levels of the glass in our DFT code, once with HSE06 and twice with dielectric-dependent PBE0, 6 runs (110 atoms): 289 to 497 s each on 16 vCPUs (AMD EPYC).", "melt and quench of the insulator on the channel with PET-MAD, 10 runs (243 atoms): 482 to 1,352 s each on 16 vCPUs (AMD EPYC, Intel Xeon).", "r²SCAN relaxation of the stack in our DFT code, 10 runs (243 atoms): 328 to 723 s each on 16 vCPUs (AMD EPYC, Intel Xeon)."]}